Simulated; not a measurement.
{"material": "Ti₂Ga₃ on Si(001)", "family": "metallic compounds on silicon and germanium", "design": {"semiconductor": "Si", "face": "(001)", "contact": "Ti2Ga3"}, "name": "Ti₂Ga₃ on Si(001)", "semiconductor": "Si", "semiconductor_face": "(001)", "contact": "Ti2Ga3", "contact_structure": "relaxed from COD 1522704", "contact_space_group": "P4/m", "spin": "none, so any magnetic order is left out", "terminating_element": null, "segregated_element": null, "method": "Periodic cells of alternating semiconductor and contact, each with two interfaces and its own orientation of the contact, which takes the strain. The learned potential PET-MAD chose each cell's endings and arrangement. Our DFT code then relaxed all but the semiconductor's middle in r²SCAN (PAW, 480 eV). A barrier joins r²SCAN's Fermi level to the bulk's HSE06 band edges through the electrostatic potential in that middle, with spin–orbit coupling in the valence edge. It and the interface energy are means of the cell's two interfaces. The interface energy is against the bulk semiconductor and the strained contact, whose strain energy is the learned potential's, at the chemical potentials given, which are in the middle of any range that is left free, and against the pure element for any added atoms. That with no reservoir has each cell at the potentials that favour it least, of those that the two crystals allow. A relaxation has settled once its forces are under 0.12 eV/Å and the next step promises under 0.03 eV, or once they are under 0.35 eV/Å and two steps have gained under 0.03 eV.", "check_against_measurements": {"summary": "This method failed its comparison with measurements on such contacts. Against published barriers of 12 compound contacts on Si and Ge, half of them sputtered nitrides and most with one reading, it was 0.30 eV off (root mean square). The difference between two contacts was 0.36 eV off, which is worse than the 0.26 eV of predicting none, and had the right sign in only 7 of 18 pairs that differ by 0.2 eV or more. Three of the nitrides, including the worst miss, had an amorphous layer at the interface, which the calculation lacks, but it fails without them too. SiGe and interface energies are unchecked. So these values are this method's, and aren't known to be a real contact's.", "properties": {}}, "notes": ["every interface is clean and at 0 K; the search lets the outer 3 to 4 Å of each crystal mix, which for a reactive metal can take up most or all of the contact, as that may be only 11 Å thick", "the search is short and can miss the lowest arrangement, and the barriers have no image lowering or band bending", "the k-mesh is shifted to leave out the zone's centre, so states at a band's very edge aren't sampled; a negative barrier means that the Fermi level lies in the band, and its size is rough", "VASP supplied the band edges' small steps from the k-mesh to the true extrema, and the spin–orbit shift"], "electron_barrier_eV": 0.3, "hole_barrier_eV": 0.81, "hse06_band_gap_eV": 1.12, "interface_energy_J_per_m2": 0.79, "interface_energy_with_no_reservoir_J_per_m2": 1.53, "values_are": "means over the cells", "cells_without_a_result": 0, "barrier_standard_error_eV": 0.1, "barrier_standard_error_is": "from the 0.14 eV by which such a contact's cells usually scatter", "chemical_potentials_against_the_elements_eV": {"Si": 0.0, "Ti": -0.64, "Ga": -0.43}, "cells": [{"contact_face": "(001)", "contact_strains_percent": [-2.5, -2.5], "area_angstrom2": 74.0, "formula": "Ga38Si85Ti36", "electron_barrier_eV": 0.21, "hole_barrier_eV": 0.91, "interface_energy_J_per_m2": 0.75, "depth_of_the_deepest_atom_whose_bonding_differs_from_the_bulks_angstrom": 4.1, "k_mesh": [4, 4, 1], "largest_force_eV_per_angstrom": 0.037, "relaxation_settled": true, "thickest_mixed_layer_angstrom": 0.3, "contact_atoms": 74, "contact_atoms_over_3.6_angstrom_from_the_semiconductors": 50, "structure_from_the_learned_potential": {"lattice_angstrom": [[-7.693, -3.846, 0.0], [3.846, -7.693, 0.0], [0.007, 3.843, 37.872]], "species": ["Ga", "Ga", "Ga", "Ga", "Ga", "Ga", "Ga", "Ga", "Ga", "Ga", "Ti", "Ti", "Ti", "Ti", "Ga", "Ti", "Ti", "Ti", "Ti", "Ga", "Si", "Si", "Si", "Si", "Si", "Ti", "Ti", "Si", "Si", "Si", "Si", "Si", "Si", "Si", "Si", "Si", "Si", "Si", "Si", "Si", "Si", "Si", "Si", "Si", "Si", "Si", "Si", "Si", "Si", "Si", "Si", "Si", "Si", "Si", "Si", "Si", "Si", "Si", "Si", "Si", "Si", "Si", "Si", "Si", "Si", "Si", "Si", "Si", "Si", "Si", "Si", "Si", "Si", "Si", "Si", "Si", "Si", "Si", "Si", "Si", "Si", "Si", "Si", "Si", "Si", "Si", "Si", "Si", "Si", "Si", "Si", "Si", "Si", "Si", "Si", "Si", "Si", "Si", "Si", "Si", "Si", "Si", "Ti", "Ti", "Si", "Si", "Si", "Si", "Si", "Ga", "Ti", "Ga", "Ti", "Ti", "Ti", "Ti", "Ti", "Ti", "Ti", "Ga", "Ga", "Ga", "Ga", "Ga", "Ga", "Ga", "Ga", "Ga", "Ga", "Ti", "Ti", "Ti", "Ti", "Ti", "Ti", "Ti", "Ti", "Ga", "Ga", "Ga", "Ga", "Ga", "Ga", "Ga", "Ga", "Ga", "Ga", "Ga", "Ga", "Ti", "Ti", "Ti", "Ti", "Ti", "Ti", "Ti", "Ti", "Ga", "Ga"], "cartesian_positions_angstrom": [[1.913, -7.786, -14.234], [-5.74, -7.583, -14.234], [0.01, -1.917, -14.224], [-3.76, -9.63, -14.205], [-0.07, -5.739, -14.206], [0.003, -9.577, -14.174], [-3.829, -5.791, -14.173], [-1.911, -7.685, -14.165], [-1.881, -3.856, -14.159], [-5.795, -3.822, -14.16], [-3.897, -7.793, -12.227], [0.077, -7.576, -12.227], [3.752, -7.639, -12.216], [0.115, -3.888, -12.215], [1.936, -5.761, -12.219], [-2.018, -2.055, -12.174], [-5.653, -5.627, -12.174], [-2.059, -5.68, -12.084], [-1.769, -9.691, -12.088], [-3.838, -3.838, -11.482], [0.01, -1.917, -10.441], [-0.029, -5.763, -10.354], [-3.802, -9.607, -10.359], [0.006, -9.222, -10.253], [-3.838, -6.148, -10.248], [1.989, -7.585, -10.153], [1.879, -3.941, -10.149], [-1.914, -9.59, -8.944], [-1.916, -5.789, -8.939], [-1.891, -2.037, -8.907], [-5.783, -5.648, -8.9], [1.915, -5.766, -8.53], [-1.921, -7.69, -7.555], [-5.743, -3.779, -7.526], [-1.944, -3.904, -7.527], [1.931, -7.797, -7.406], [-5.774, -7.585, -7.402], [-0.038, -7.7, -6.127], [-0.039, -3.841, -6.12], [0.042, -0.003, -6.121], [-3.804, -7.686, -6.126], [-3.844, -3.845, -6.133], [0.0, -5.77, -4.76], [0.0, -1.923, -4.76], [-3.846, -9.616, -4.76], [-3.846, -5.77, -4.76], [-3.846, -1.923, -4.76], [-1.923, -1.923, -3.4], [1.923, -5.77, -3.4], [-5.77, -5.77, -3.4], [-1.923, -9.616, -3.4], [-1.923, -5.77, -3.4], [1.923, -7.693, -2.04], [1.923, -3.846, -2.04], [-5.77, -3.846, -2.04], [-1.923, -7.693, -2.04], [-1.923, -3.846, -2.04], [0.0, -3.846, -0.68], [0.0, 0.0, -0.68], [-3.846, -7.693, -0.68], [-3.846, -3.846, -0.68], [0.0, -7.693, -0.68], [0.0, -1.923, 0.68], [-3.846, -9.616, 0.68], [-3.846, -5.77, 0.68], [-3.846, -1.923, 0.68], [0.0, -5.77, 0.68], [1.923, -5.77, 2.04], [-5.77, -5.77, 2.04], [-1.923, -9.616, 2.04], [-1.923, -5.77, 2.04], [-1.923, -1.923, 2.04], [1.923, -3.846, 3.4], [-5.77, -3.846, 3.4], [-1.923, -7.693, 3.4], [-1.923, -3.846, 3.4], [1.923, -7.693, 3.4], [3.846, -7.693, 4.76], [-3.846, -7.693, 4.76], [-3.846, -3.846, 4.76], [0.0, -7.693, 4.76], [0.0, -3.846, 4.76], [-3.858, -9.618, 6.121], [-3.837, -5.767, 6.114], [-3.846, -1.921, 6.119], [-0.002, -5.77, 6.134], [-0.005, -1.927, 6.118], [-5.762, -5.798, 7.462], [-1.931, -9.608, 7.474], [-1.925, -1.92, 7.48], [-1.932, -5.783, 7.497], [1.923, -5.763, 7.504], [-5.774, -3.868, 8.792], [-1.918, -3.843, 8.825], [1.898, -7.697, 8.838], [-2.027, -7.708, 8.864], [-5.668, -7.683, 8.872], [0.124, -3.808, 10.164], [-0.145, -7.712, 10.17], [-3.932, -3.89, 10.195], [-7.6, -3.805, 10.216], [-3.844, -7.765, 10.38], [1.848, -7.744, 11.516], [-1.887, -3.778, 11.532], [-3.5, -5.795, 11.642], [-0.191, -1.884, 11.672], [0.034, -5.713, 11.702], [-3.913, -1.974, 11.72], [-3.896, -9.684, 11.789], [-5.728, -5.74, 12.917], [-3.972, -7.617, 13.464], [-0.026, -7.699, 13.56], [-3.945, -3.959, 13.569], [0.142, -3.699, 13.578], [-1.89, -9.518, 13.591], [-7.526, -3.927, 13.599], [1.875, -5.904, 13.598], [-2.009, -1.882, 13.601], [-1.804, -5.758, 13.607], [-5.739, -7.735, 15.559], [-3.796, -5.787, 15.566], [-2.009, -7.66, 15.572], [-5.743, -3.807, 15.584], [-0.021, -1.91, 15.597], [-3.864, -1.988, 15.602], [0.04, -5.688, 15.603], [2.009, -7.721, 15.612], [-3.83, -9.608, 15.606], [-1.909, -3.832, 15.607], [-1.783, -5.836, 17.599], [-7.544, -3.909, 17.614], [0.084, -3.714, 17.607], [-1.847, -9.476, 17.604], [-3.9, -3.978, 17.606], [1.875, -5.896, 17.614], [-2.04, -1.861, 17.619], [-3.97, -7.625, 17.62], [-5.754, -5.771, 17.62], [0.015, -7.691, 17.624], [-0.064, -1.912, 19.637], [-1.988, -7.674, 19.631], [0.02, -5.686, 19.632], [-5.742, -3.76, 19.635], [-1.908, -3.846, 19.636], [-3.83, -9.614, 19.635], [-3.843, -1.997, 19.634], [1.923, -3.924, 19.639], [-3.753, -5.773, 19.637], [2.015, -7.704, 19.634], [-1.779, -5.831, 21.663], [-7.551, -3.908, 21.657], [0.075, -3.719, 21.666], [-1.841, -9.468, 21.655], [-3.891, -3.968, 21.665], [1.871, -5.912, 21.654], [-2.04, -1.856, 21.661], [-3.96, -7.624, 21.657], [-5.754, -5.767, 21.644], [0.015, -7.69, 21.667]]}, "structure_relaxed_in_r2scan": {"lattice_angstrom": [[-7.693, -3.846, 0.0], [3.846, -7.693, 0.0], [0.01, 3.847, 37.859]], "species": ["Ga", "Ga", "Ga", "Ga", "Ga", "Ga", "Ga", "Ga", "Ga", "Ga", "Ti", "Ti", "Ti", "Ti", "Ga", "Ti", "Ti", "Ti", "Ti", "Ga", "Si", "Si", "Si", "Si", "Si", "Ti", "Ti", "Si", "Si", "Si", "Si", "Si", "Si", "Si", "Si", "Si", "Si", "Si", "Si", "Si", "Si", "Si", "Si", "Si", "Si", "Si", "Si", "Si", "Si", "Si", "Si", "Si", "Si", "Si", "Si", "Si", "Si", "Si", "Si", "Si", "Si", "Si", "Si", "Si", "Si", "Si", "Si", "Si", "Si", "Si", "Si", "Si", "Si", "Si", "Si", "Si", "Si", "Si", "Si", "Si", "Si", "Si", "Si", "Si", "Si", "Si", "Si", "Si", "Si", "Si", "Si", "Si", "Si", "Si", "Si", "Si", "Si", "Si", "Si", "Si", "Si", "Si", "Ti", "Ti", "Si", "Si", "Si", "Si", "Si", "Ga", "Ti", "Ga", "Ti", "Ti", "Ti", "Ti", "Ti", "Ti", "Ti", "Ga", "Ga", "Ga", "Ga", "Ga", "Ga", "Ga", "Ga", "Ga", "Ga", "Ti", "Ti", "Ti", "Ti", "Ti", "Ti", "Ti", "Ti", "Ga", "Ga", "Ga", "Ga", "Ga", "Ga", "Ga", "Ga", "Ga", "Ga", "Ga", "Ga", "Ti", "Ti", "Ti", "Ti", "Ti", "Ti", "Ti", "Ti", "Ga", "Ga"], "cartesian_positions_angstrom": [[1.909, -7.814, -14.207], [-5.742, -7.565, -14.206], [0.006, -1.92, -14.201], [-3.745, -9.638, -14.186], [-0.089, -5.742, -14.185], [-0.013, -9.587, -14.143], [-3.818, -5.792, -14.143], [-1.916, -7.69, -14.148], [-1.878, -3.844, -14.14], [-5.802, -3.843, -14.142], [-3.884, -7.811, -12.223], [0.051, -7.568, -12.222], [3.744, -7.644, -12.204], [0.116, -3.891, -12.204], [1.93, -5.767, -12.264], [-2.047, -2.105, -12.113], [-5.635, -5.582, -12.118], [-2.076, -5.647, -12.021], [-1.758, -9.733, -12.027], [-3.842, -3.844, -11.283], [0.007, -1.922, -10.458], [-0.026, -5.779, -10.343], [-3.81, -9.602, -10.344], [-0.006, -9.171, -10.241], [-3.835, -6.206, -10.241], [1.987, -7.542, -10.112], [1.87, -3.994, -10.112], [-1.92, -9.592, -8.934], [-1.92, -5.791, -8.934], [-1.892, -2.085, -8.982], [-5.793, -5.607, -8.977], [1.917, -5.77, -8.442], [-1.922, -7.692, -7.542], [-5.746, -3.786, -7.519], [-1.943, -3.904, -7.52], [1.936, -7.826, -7.412], [-5.78, -7.56, -7.41], [-0.027, -7.703, -6.126], [-0.035, -3.837, -6.119], [0.037, -0.009, -6.12], [-3.816, -7.682, -6.126], [-3.845, -3.846, -6.134], [0.0, -5.77, -4.76], [0.0, -1.923, -4.76], [-3.846, -9.616, -4.76], [-3.846, -5.77, -4.76], [-3.846, -1.923, -4.76], [-1.923, -1.923, -3.4], [1.923, -5.77, -3.4], [-5.77, -5.77, -3.4], [-1.923, -9.616, -3.4], [-1.923, -5.77, -3.4], [1.923, -7.693, -2.04], [1.923, -3.846, -2.04], [-5.77, -3.846, -2.04], [-1.923, -7.693, -2.04], [-1.923, -3.846, -2.04], [0.0, -3.846, -0.68], [0.0, 0.0, -0.68], [-3.846, -7.693, -0.68], [-3.846, -3.846, -0.68], [0.0, -7.693, -0.68], [0.0, -1.923, 0.68], [-3.846, -9.616, 0.68], [-3.846, -5.77, 0.68], [-3.846, -1.923, 0.68], [0.0, -5.77, 0.68], [1.923, -5.77, 2.04], [-5.77, -5.77, 2.04], [-1.923, -9.616, 2.04], [-1.923, -5.77, 2.04], [-1.923, -1.923, 2.04], [1.923, -3.846, 3.4], [-5.77, -3.846, 3.4], [-1.923, -7.693, 3.4], [-1.923, -3.846, 3.4], [1.923, -7.693, 3.4], [3.846, -7.693, 4.76], [-3.846, -7.693, 4.76], [-3.846, -3.846, 4.76], [0.0, -7.693, 4.76], [0.0, -3.846, 4.76], [-3.856, -9.618, 6.122], [-3.839, -5.768, 6.114], [-3.837, -1.919, 6.121], [-0.008, -5.771, 6.131], [-0.007, -1.927, 6.119], [-5.764, -5.795, 7.465], [-1.922, -9.609, 7.474], [-1.92, -1.911, 7.493], [-1.938, -5.782, 7.501], [1.918, -5.763, 7.495], [-5.768, -3.864, 8.796], [-1.931, -3.843, 8.817], [1.883, -7.68, 8.84], [-2.031, -7.715, 8.866], [-5.676, -7.686, 8.864], [0.107, -3.813, 10.149], [-0.156, -7.699, 10.198], [-3.925, -3.894, 10.206], [-7.616, -3.794, 10.2], [-3.855, -7.77, 10.372], [1.841, -7.706, 11.523], [-1.879, -3.807, 11.539], [-3.44, -5.834, 11.644], [-0.223, -1.869, 11.638], [0.064, -5.692, 11.73], [-3.872, -1.97, 11.74], [-3.933, -9.676, 11.795], [-5.733, -5.711, 12.712], [-4.04, -7.594, 13.437], [-0.038, -7.706, 13.576], [-3.985, -3.998, 13.554], [0.208, -3.667, 13.576], [-1.89, -9.52, 13.553], [-7.479, -3.933, 13.588], [1.87, -5.898, 13.616], [-1.978, -1.892, 13.595], [-1.798, -5.757, 13.611], [-5.728, -7.748, 15.581], [-3.801, -5.781, 15.56], [-2.023, -7.668, 15.554], [-5.747, -3.782, 15.59], [-0.014, -1.912, 15.602], [-3.849, -2.004, 15.575], [0.038, -5.676, 15.6], [2.029, -7.719, 15.602], [-3.827, -9.603, 15.601], [-1.904, -3.829, 15.601], [-1.772, -5.837, 17.587], [-7.528, -3.914, 17.615], [0.092, -3.698, 17.612], [-1.842, -9.465, 17.594], [-3.907, -3.986, 17.594], [1.878, -5.908, 17.61], [-2.044, -1.859, 17.611], [-3.974, -7.618, 17.634], [-5.749, -5.769, 17.647], [0.018, -7.691, 17.58], [-0.075, -1.913, 19.648], [-1.994, -7.679, 19.625], [0.017, -5.676, 19.625], [-5.739, -3.75, 19.646], [-1.908, -3.844, 19.636], [-3.828, -9.615, 19.64], [-3.839, -2.011, 19.626], [1.922, -3.936, 19.653], [-3.736, -5.768, 19.646], [2.028, -7.697, 19.627], [-1.761, -5.849, 21.664], [-7.539, -3.904, 21.671], [0.066, -3.711, 21.682], [-1.826, -9.459, 21.652], [-3.878, -3.975, 21.686], [1.861, -5.92, 21.652], [-2.051, -1.836, 21.66], [-3.968, -7.626, 21.665], [-5.753, -5.765, 21.672], [0.017, -7.689, 21.643]]}}, {"contact_face": "(001)", "contact_strains_percent": [-2.5, -2.5], "area_angstrom2": 74.0, "formula": "Ga38Si81Ti36", "electron_barrier_eV": 0.4, "hole_barrier_eV": 0.72, "interface_energy_J_per_m2": 0.84, "depth_of_the_deepest_atom_whose_bonding_differs_from_the_bulks_angstrom": 5.4, "k_mesh": [4, 4, 1], "largest_force_eV_per_angstrom": 0.082, "relaxation_settled": true, "thickest_mixed_layer_angstrom": 0.8, "contact_atoms": 74, "contact_atoms_over_3.6_angstrom_from_the_semiconductors": 50, "structure_from_the_learned_potential": {"lattice_angstrom": [[3.846, 7.693, 0.0], [-7.693, 3.846, 0.0], [1.354, -1.328, 36.232]], "species": ["Ga", "Ga", "Ga", "Ga", "Ga", "Ga", "Ga", "Ga", "Ga", "Ga", "Ga", "Ti", "Ti", "Ti", "Ti", "Ti", "Ti", "Ti", "Ti", "Ga", "Si", "Si", "Si", "Si", "Si", "Si", "Si", "Si", "Ti", "Ti", "Si", "Si", "Si", "Si", "Si", "Si", "Si", "Si", "Si", "Si", "Si", "Si", "Si", "Si", "Si", "Si", "Si", "Si", "Si", "Si", "Si", "Si", "Si", "Si", "Si", "Si", "Si", "Si", "Si", "Si", "Si", "Si", "Si", "Si", "Si", "Si", "Si", "Si", "Si", "Si", "Si", "Si", "Si", "Si", "Si", "Si", "Si", "Si", "Si", "Si", "Si", "Si", "Si", "Si", "Si", "Si", "Si", "Si", "Si", "Si", "Si", "Si", "Si", "Si", "Si", "Ti", "Ti", "Si", "Si", "Si", "Si", "Si", "Si", "Si", "Si", "Ga", "Ga", "Ti", "Ti", "Ti", "Ti", "Ti", "Ti", "Ti", "Ti", "Ga", "Ga", "Ga", "Ga", "Ga", "Ga", "Ga", "Ga", "Ga", "Ga", "Ti", "Ti", "Ti", "Ti", "Ti", "Ti", "Ti", "Ti", "Ga", "Ga", "Ga", "Ga", "Ga", "Ga", "Ga", "Ga", "Ga", "Ga", "Ga", "Ga", "Ti", "Ti", "Ti", "Ti", "Ti", "Ti", "Ti", "Ti", "Ga", "Ga"], "cartesian_positions_angstrom": [[-3.672, 4.09, -14.729], [-6.355, 4.394, -14.728], [-2.938, 9.555, -14.731], [-3.344, 6.73, -14.726], [-5.91, 7.214, -14.705], [-0.136, 9.114, -14.709], [2.091, 6.029, -14.686], [-1.014, 3.791, -14.684], [-1.468, 0.97, -14.665], [-0.53, 6.321, -14.668], [-1.728, 7.933, -12.94], [-4.994, 5.564, -12.806], [-2.436, 2.643, -12.731], [3.597, 7.333, -12.699], [0.623, 4.691, -12.678], [-4.211, 8.342, -12.675], [-5.215, 2.759, -12.64], [-2.145, 5.433, -12.542], [0.713, 7.562, -12.435], [0.138, 2.148, -12.396], [2.21, 5.979, -11.01], [-3.768, 4.109, -10.889], [-3.82, 6.642, -10.86], [-1.051, 3.554, -10.788], [-6.234, 4.564, -10.781], [-3.097, 9.914, -10.732], [0.261, 9.378, -10.474], [-0.209, 5.822, -10.434], [-1.753, 7.804, -10.274], [1.494, 3.456, -10.263], [-1.858, 2.082, -8.929], [-2.561, 5.714, -8.881], [-5.033, 5.62, -8.754], [1.613, 5.789, -8.784], [-1.724, 9.709, -8.761], [1.953, 7.775, -7.562], [-5.796, 7.646, -7.535], [-1.942, 7.667, -7.524], [-1.96, 3.888, -7.463], [-5.684, 3.86, -7.364], [0.012, 7.705, -6.162], [-3.798, 3.832, -6.034], [-3.862, 7.707, -6.162], [-7.7, 3.84, -6.14], [-0.012, 3.846, -6.143], [0.0, 9.616, -4.76], [-3.846, 5.77, -4.76], [-3.846, 9.616, -4.76], [0.0, 1.923, -4.76], [0.0, 5.77, -4.76], [1.923, 5.77, -3.4], [-1.923, 1.923, -3.4], [-1.923, 5.77, -3.4], [-1.923, 9.616, -3.4], [-5.77, 5.77, -3.4], [1.923, 7.693, -2.04], [-1.923, 3.846, -2.04], [-1.923, 7.693, -2.04], [-5.77, 3.846, -2.04], [-5.77, 7.693, -2.04], [-3.846, 7.693, -0.68], [-7.693, 3.846, -0.68], [0.0, 3.846, -0.68], [0.0, 7.693, -0.68], [-3.846, 3.846, -0.68], [-3.846, 9.616, 0.68], [0.0, 1.923, 0.68], [0.0, 5.77, 0.68], [0.0, 9.616, 0.68], [-3.846, 5.77, 0.68], [-1.923, 5.77, 2.04], [-1.923, 9.616, 2.04], [-5.77, 5.77, 2.04], [1.923, 5.77, 2.04], [-1.923, 1.923, 2.04], [-1.923, 7.693, 3.4], [-5.77, 3.846, 3.4], [-5.77, 7.693, 3.4], [1.923, 7.693, 3.4], [-1.923, 3.846, 3.4], [0.0, 3.846, 4.76], [0.0, 7.693, 4.76], [-3.846, 3.846, 4.76], [-3.846, 7.693, 4.76], [-3.846, 11.539, 4.76], [0.042, 5.804, 6.13], [-0.055, 9.609, 6.127], [-3.802, 5.784, 6.042], [-3.946, 9.574, 6.183], [0.048, 1.931, 6.196], [-5.564, 5.18, 7.396], [-1.912, 6.362, 7.279], [-2.002, 8.873, 7.313], [-1.997, 1.918, 7.487], [1.851, 5.896, 7.689], [-7.463, 5.903, 8.982], [-5.014, 3.206, 9.003], [1.68, 7.9, 9.134], [0.945, 4.57, 9.433], [-4.712, 5.963, 9.532], [-2.267, 5.353, 9.394], [-3.757, 11.053, 9.596], [-4.264, 8.475, 9.688], [-1.784, 8.493, 9.628], [-2.294, 2.876, 9.623], [-0.367, 6.61, 10.664], [-6.181, 4.683, 11.17], [-0.802, 4.145, 11.319], [2.106, 6.213, 11.396], [-1.036, 1.247, 11.376], [0.045, 9.099, 11.265], [-5.76, 7.246, 11.498], [-2.923, 6.965, 11.39], [-3.646, 4.274, 11.385], [-2.767, 9.81, 11.554], [-7.386, 6.306, 13.422], [1.172, 7.8, 13.394], [0.745, 5.04, 13.425], [-1.98, 5.427, 13.409], [-1.541, 8.176, 13.414], [-2.326, 2.764, 13.421], [-4.958, 3.062, 13.431], [-3.955, 11.224, 13.452], [-4.561, 5.842, 13.438], [-4.257, 8.521, 13.478], [-2.951, 7.015, 15.456], [-1.036, 1.256, 15.446], [-2.729, 9.827, 15.424], [-0.823, 4.062, 15.465], [-5.77, 7.228, 15.431], [0.017, 9.154, 15.468], [2.137, 6.198, 15.458], [-3.623, 4.27, 15.447], [-6.176, 4.682, 15.462], [-0.406, 6.608, 15.452], [-1.599, 8.221, 17.474], [-7.36, 6.284, 17.476], [-4.246, 8.53, 17.468], [-2.322, 2.76, 17.48], [-3.925, 11.187, 17.474], [-2.016, 5.417, 17.478], [0.792, 4.992, 17.473], [-4.987, 3.083, 17.476], [-4.571, 5.877, 17.478], [1.215, 7.8, 17.476], [-2.954, 7.026, 19.489], [-1.022, 1.241, 19.53], [-2.748, 9.834, 19.516], [-0.804, 4.053, 19.48], [-5.759, 7.238, 19.52], [0.012, 9.155, 19.478], [2.149, 6.189, 19.476], [-3.623, 4.273, 19.516], [-6.172, 4.688, 19.514], [-0.399, 6.601, 19.486]]}, "structure_relaxed_in_r2scan": {"lattice_angstrom": [[3.846, 7.693, 0.0], [-7.693, 3.846, 0.0], [1.376, -1.305, 36.242]], "species": ["Ga", "Ga", "Ga", "Ga", "Ga", "Ga", "Ga", "Ga", "Ga", "Ga", "Ga", "Ti", "Ti", "Ti", "Ti", "Ti", "Ti", "Ti", "Ti", "Ga", "Si", "Si", "Si", "Si", "Si", "Si", "Si", "Si", "Ti", "Ti", "Si", "Si", "Si", "Si", "Si", "Si", "Si", "Si", "Si", "Si", "Si", "Si", "Si", "Si", "Si", "Si", "Si", "Si", "Si", "Si", "Si", "Si", "Si", "Si", "Si", "Si", "Si", "Si", "Si", "Si", "Si", "Si", "Si", "Si", "Si", "Si", "Si", "Si", "Si", "Si", "Si", "Si", "Si", "Si", "Si", "Si", "Si", "Si", "Si", "Si", "Si", "Si", "Si", "Si", "Si", "Si", "Si", "Si", "Si", "Si", "Si", "Si", "Si", "Si", "Si", "Ti", "Ti", "Si", "Si", "Si", "Si", "Si", "Si", "Si", "Si", "Ga", "Ga", "Ti", "Ti", "Ti", "Ti", "Ti", "Ti", "Ti", "Ti", "Ga", "Ga", "Ga", "Ga", "Ga", "Ga", "Ga", "Ga", "Ga", "Ga", "Ti", "Ti", "Ti", "Ti", "Ti", "Ti", "Ti", "Ti", "Ga", "Ga", "Ga", "Ga", "Ga", "Ga", "Ga", "Ga", "Ga", "Ga", "Ga", "Ga", "Ti", "Ti", "Ti", "Ti", "Ti", "Ti", "Ti", "Ti", "Ga", "Ga"], "cartesian_positions_angstrom": [[-3.709, 4.068, -14.736], [-6.361, 4.35, -14.726], [-2.987, 9.529, -14.734], [-3.374, 6.674, -14.728], [-5.92, 7.206, -14.716], [-0.167, 9.098, -14.713], [2.06, 5.989, -14.695], [-1.053, 3.768, -14.69], [-1.512, 0.904, -14.666], [-0.543, 6.271, -14.663], [-1.764, 7.893, -13.001], [-5.038, 5.557, -12.796], [-2.462, 2.608, -12.771], [3.552, 7.292, -12.686], [0.597, 4.611, -12.672], [-4.23, 8.291, -12.663], [-5.258, 2.713, -12.646], [-2.205, 5.43, -12.512], [0.654, 7.526, -12.433], [0.091, 2.091, -12.458], [2.147, 5.939, -11.013], [-3.82, 4.086, -10.888], [-3.894, 6.63, -10.766], [-1.1, 3.488, -10.817], [-6.278, 4.532, -10.773], [-3.125, 9.877, -10.744], [0.255, 9.363, -10.529], [-0.269, 5.762, -10.434], [-1.761, 7.777, -10.323], [1.426, 3.407, -10.245], [-1.953, 2.098, -8.913], [-2.557, 5.821, -8.747], [-4.992, 5.636, -8.723], [1.544, 5.753, -8.776], [-1.736, 9.696, -8.79], [1.961, 7.759, -7.577], [-5.779, 7.638, -7.511], [-1.917, 7.732, -7.482], [-1.958, 3.919, -7.46], [-5.671, 3.853, -7.388], [0.038, 7.716, -6.155], [-3.799, 3.83, -6.034], [-3.853, 7.713, -6.144], [-7.687, 3.836, -6.151], [-0.003, 3.842, -6.139], [0.0, 9.616, -4.76], [-3.846, 5.77, -4.76], [-3.846, 9.616, -4.76], [0.0, 1.923, -4.76], [0.0, 5.77, -4.76], [1.923, 5.77, -3.4], [-1.923, 1.923, -3.4], [-1.923, 5.77, -3.4], [-1.923, 9.616, -3.4], [-5.77, 5.77, -3.4], [1.923, 7.693, -2.04], [-1.923, 3.846, -2.04], [-1.923, 7.693, -2.04], [-5.77, 3.846, -2.04], [-5.77, 7.693, -2.04], [-3.846, 7.693, -0.68], [-7.693, 3.846, -0.68], [0.0, 3.846, -0.68], [0.0, 7.693, -0.68], [-3.846, 3.846, -0.68], [-3.846, 9.616, 0.68], [0.0, 1.923, 0.68], [0.0, 5.77, 0.68], [0.0, 9.616, 0.68], [-3.846, 5.77, 0.68], [-1.923, 5.77, 2.04], [-1.923, 9.616, 2.04], [-5.77, 5.77, 2.04], [1.923, 5.77, 2.04], [-1.923, 1.923, 2.04], [-1.923, 7.693, 3.4], [-5.77, 3.846, 3.4], [-5.77, 7.693, 3.4], [1.923, 7.693, 3.4], [-1.923, 3.846, 3.4], [0.0, 3.846, 4.76], [0.0, 7.693, 4.76], [-3.846, 3.846, 4.76], [-3.846, 7.693, 4.76], [-3.846, 11.539, 4.76], [0.058, 5.802, 6.131], [-0.05, 9.612, 6.14], [-3.817, 5.784, 6.027], [-3.942, 9.579, 6.187], [0.096, 1.936, 6.197], [-5.539, 5.13, 7.405], [-1.926, 6.292, 7.276], [-2.004, 8.794, 7.307], [-1.978, 1.911, 7.484], [1.866, 5.886, 7.706], [-7.505, 5.911, 9.013], [-5.046, 3.185, 9.022], [1.681, 7.916, 9.144], [0.899, 4.548, 9.414], [-4.746, 5.97, 9.525], [-2.297, 5.349, 9.41], [-3.767, 11.027, 9.578], [-4.278, 8.465, 9.669], [-1.812, 8.456, 9.619], [-2.333, 2.822, 9.642], [-0.382, 6.568, 10.604], [-6.2, 4.674, 11.205], [-0.836, 4.135, 11.329], [2.069, 6.194, 11.38], [-1.036, 1.236, 11.381], [0.044, 9.036, 11.257], [-5.787, 7.226, 11.488], [-2.918, 6.953, 11.402], [-3.68, 4.26, 11.359], [-2.748, 9.807, 11.555], [-7.409, 6.307, 13.419], [1.164, 7.796, 13.391], [0.742, 5.026, 13.421], [-2.004, 5.392, 13.417], [-1.56, 8.162, 13.427], [-2.338, 2.749, 13.43], [-4.937, 3.031, 13.42], [-3.97, 11.195, 13.443], [-4.568, 5.845, 13.428], [-4.275, 8.514, 13.459], [-2.949, 7.004, 15.452], [-1.022, 1.246, 15.438], [-2.739, 9.827, 15.411], [-0.834, 4.061, 15.476], [-5.781, 7.208, 15.417], [0.017, 9.126, 15.479], [2.118, 6.188, 15.451], [-3.645, 4.252, 15.443], [-6.179, 4.671, 15.436], [-0.415, 6.596, 15.467], [-1.62, 8.222, 17.47], [-7.377, 6.272, 17.482], [-4.257, 8.518, 17.466], [-2.33, 2.748, 17.483], [-3.938, 11.163, 17.469], [-2.041, 5.396, 17.48], [0.799, 4.966, 17.468], [-4.988, 3.067, 17.479], [-4.579, 5.877, 17.473], [1.223, 7.799, 17.478], [-2.946, 7.025, 19.485], [-1.018, 1.226, 19.548], [-2.76, 9.838, 19.52], [-0.82, 4.056, 19.47], [-5.766, 7.208, 19.531], [0.007, 9.13, 19.472], [2.127, 6.167, 19.474], [-3.643, 4.268, 19.522], [-6.179, 4.675, 19.512], [-0.406, 6.591, 19.476]]}}], "notes_on_the_results": {"notes": ["the search could add or remove atoms at the chemical potentials given, as if from a reservoir, and the interface energy includes what that gained; had the two crystals been their only source, with pure elements left over, the same cells would give 1.53 J/m², or less if those elements reacted in turn"]}, "run_times": ["structure search with the learned potential PET-MAD, 2 runs (155 to 159 atoms): 537 to 1,095 s each on 16 vCPUs (AMD EPYC, Intel Xeon).", "r²SCAN relaxation in our DFT code, 2 runs (155 to 159 atoms): 144 to 147 s each on 16 vCPUs (AMD EPYC).", "r²SCAN single point in our DFT code (159 atoms): 1,022 s on 16 vCPUs (AMD EPYC).", "r²SCAN single point in our DFT code (155 atoms): 252 s on 16 vCPUs (AMD EPYC)."]}